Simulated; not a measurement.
{"formula": "Y5PdAu4", "space_group": "P4/mmm", "property": "Mössbauer parameters", "of": {"nucleus": "197Au"}, "method": {"name": "r²SCAN", "program": "dft", "known_error": "Those of linear gold(I) were 11 to 38% too small, and those of square-planar gold(III) up to 1.9 mm/s off, most of all where the measured one is near zero."}, "notes": ["Spin–orbit coupling is left out, which can move the gradients at and beside Au. In our tests it moved some heavy elements' by next to nothing, and Bi's in Bi₂Se₃ by over half.", "The line was fitted to shifts from −1.47 to +2.45 mm/s, so one outside that range may be further off."], "caution": "Some of these results are doubtful; see the notes after them.", "structure": {"cell": {"a": 3.563, "c": 17.9}, "sites": [["Y", "1a", 0, 0, 0], ["Y", "2g", 0, 0, 0.2016], ["Y", "2g", 0, 0, 0.4035], ["Pd", "1d", 0.5, 0.5, 0.5], ["Au", "2h", 0.5, 0.5, 0.1008], ["Au", "2h", 0.5, 0.5, 0.3035]], "relaxed_in": "r²SCAN", "starting_structure": "a calculated one from the Alexandria database"}, "values": {"sites": {"Au1": {"isomer_shift_mm_per_s": null, "quadrupole_splitting_mm_per_s": -0.1, "Vzz_1e21_V_per_m2": -0.93, "asymmetry": 0, "Vzz_axis": "along c"}, "Au2": {"isomer_shift_mm_per_s": null, "quadrupole_splitting_mm_per_s": -0.05, "Vzz_1e21_V_per_m2": -0.52, "asymmetry": 0, "Vzz_axis": "along c"}}}, "ground_state": {"method": "r²SCAN", "program": "dft", "energy_above_hull_meV_per_atom": 45, "magnetic_order": "none"}, "notes_on_the_results": {"notes": ["The parameters are for atoms at rest. Velocities are for the γ ray of 77.3 keV. The splitting has the sign of eQVzz, for the ground level's tabulated quadrupole moment Q of +547 mb (Stone, IAEA, INDC(NDS)-0833, 2021). A site's number counts its element's sites in the structure's order.", "At Au1 the isomer shift comes out as +6.01 mm/s.", "At Au1, a coarser mesh of k-points changes the quadrupole splitting by 0.01 mm/s.", "At Au2 the isomer shift comes out as +6.11 mm/s.", "At Au2, a coarser mesh of k-points changes the quadrupole splitting by 0.01 mm/s.", "By Löwdin's projections in the DFT code, Au1's d orbitals hold 9.60 electrons, and dxy + dx²−y² − (dxz + dyz)/2 − dz² is 0.00, with z along the axis of Vzz; Au2's d orbitals hold 9.60 electrons, and dxy + dx²−y² − (dxz + dyz)/2 − dz² is 0.00, with z along the axis of Vzz. These counts move charge from anions to cations, so they compare only between sites with like neighbours, and to about 0.03 electron. A positive imbalance makes Vzz more positive, but uneven p orbitals, which aren't counted, often outweigh it.", "The isomer shift is against a source in Pt, from the density at the nucleus by a straight line that is fitted to the measured shifts of 12 sites. It misses those by nearly a fifth of their range, so the shift isn't given as a value."]}, "run_times": {"this_property": ["r²SCAN single point with electric field gradients (10 atoms, 1,734 k-points): 80 s on 4 vCPUs (Intel Xeon).", "r²SCAN single point with electric field gradients on a coarser k-mesh as a check (10 atoms, 900 k-points): 90 s on 4 vCPUs (Intel Xeon).", "r²SCAN single point (10 atoms, 392 k-points): 35 s on 4 vCPUs (AMD EPYC).", "Together these used 14 vCPU-minutes."]}}